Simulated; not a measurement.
{"formula": "NH4La(SO4)2", "space_group": "P2_1/m", "property": "phonon spectrum", "method": {"name": "harmonic phonons by finite displacements in r²SCAN", "program": "Our DFT code for the forces and phonopy 4.13 for the interpolation, with our own scripts for the force constants and sums", "known_error": "In our tests of r²SCAN, 11 of 136 crystals with a measured structure had an imaginary mode, and in 7 crystals whose lowest mode was at 20i to 73i cm⁻¹, VASP's lay within 9 cm⁻¹ of it."}, "notes": ["The force constants are from frozen waves at 8 distinct wavevectors, on a superlattice that is at least 10 Å across.", "The LO–TO splitting is from Born charges and ε∞ found by perturbation theory in our DFT code with r²SCAN.", "The optical frequencies at Γ are without the shift of the longitudinal modes.", "The zone's boundary is listed only where a wave doubles the cell.", "The dispersion's lines are in the reciprocal axes of the conventional cell, and run from Γ up to the wave that doubles the primitive cell. A point with * is interpolated, which is least sure for the lowest branches, and can make a real mode imaginary. At ζ = 0 the longitudinal modes have their shift for that direction. Only the lowest and the highest modes are listed, and … stands for the rest.", "A negative frequency is an imaginary one.", "Wavevectors q are in the reciprocal axes of the conventional cell.", "The remaining notes are on the crystal's structure and ground state.", "The gap in r²SCAN is typically 20 to 30% too narrow, by our tests."], "caution": "Some of these results are doubtful; see the notes after them.", "values": {"has_imaginary_modes": true, "most_imaginary_frequency_cm-1": -106, "most_imaginary_at": "Γ", "highest_frequency_cm-1": 3469, "optical_frequencies_at_gamma_cm-1": [-106, -95, 46, 48, 78, 83, 88, 94, 98, 98, 113, 113, 117, 118, 133, 134, 137, 138, 140, 156, 158, 162, 164, 170, 182, 183, 190, 190, 200, 203, 206, 212, 214, 216, 227, 246, 255, 319, 322, 423, 429, 430, 441, 446, 453, 457, 459, 591, 592, 596, 599, 607, 611, 616, 616, 620, 621, 637, 639, 985, 987, 1031, 1036, 1063, 1070, 1092, 1099, 1101, 1105, 1105, 1110, 1114, 1125, 1163, 1228, 1439, 1451, 1454, 1464, 1479, 1483, 1694, 1698, 1729, 1729, 3201, 3203, 3397, 3397, 3457, 3462, 3463, 3467], "highest_longitudinal_frequency_at_gamma_cm-1": 3469, "frequencies_at_zone_boundary_cm-1": {"q = (1/2, 0, 0)": [-105, -98, 36, 40, 49, 52, 70, 79, 80, 93, 96, 103, 105, 117, 121, 123, 129, 133, 138, 140, 142, 148, 153, 156, 160, 162, 172, 177, 195, 197, 200, 204, 205, 205, 212, 214, 244, 245, 245, 246, 319, 328, 427, 428, 434, 435, 446, 452, 453, 459, 592, 593, 598, 606, 607, 610, 618, 619, 620, 621, 637, 639, 986, 987, 1032, 1033, 1069, 1073, 1093, 1094, 1101, 1104, 1111, 1118, 1137, 1156, 1178, 1246, 1439, 1451, 1453, 1468, 1483, 1486, 1694, 1698, 1728, 1731, 3207, 3217, 3399, 3400, 3457, 3462, 3464, 3466], "q = (0, 0, 1/2)": [-99, -93, 19, 30, 39, 48, 55, 75, 77, 82, 91, 102, 107, 109, 118, 122, 126, 128, 135, 137, 144, 144, 144, 147, 154, 157, 180, 183, 185, 186, 192, 197, 210, 211, 215, 217, 246, 255, 257, 258, 320, 322, 423, 432, 434, 438, 447, 453, 453, 459, 592, 594, 597, 599, 607, 611, 616, 617, 620, 621, 639, 643, 987, 988, 1031, 1036, 1067, 1071, 1092, 1098, 1100, 1104, 1105, 1112, 1113, 1162, 1225, 1229, 1440, 1452, 1453, 1463, 1483, 1491, 1693, 1699, 1728, 1729, 3202, 3203, 3397, 3398, 3457, 3462, 3466, 3468], "q = (1/2, 0, 1/2)": [-98, -96, 43, 46, 49, 55, 63, 64, 71, 82, 106, 108, 114, 117, 123, 127, 134, 135, 136, 138, 140, 144, 150, 153, 155, 168, 171, 186, 195, 196, 196, 202, 209, 209, 210, 214, 235, 244, 247, 252, 321, 328, 428, 434, 435, 435, 436, 452, 452, 459, 593, 594, 596, 606, 606, 612, 618, 618, 619, 621, 638, 641, 986, 987, 1033, 1033, 1061, 1089, 1093, 1098, 1101, 1104, 1110, 1110, 1129, 1153, 1199, 1233, 1440, 1452, 1453, 1466, 1477, 1489, 1694, 1698, 1727, 1732, 3211, 3211, 3398, 3401, 3457, 3462, 3464, 3467], "q = (0, 1/2, 0)": [14, 14, 46, 46, 77, 77, 82, 82, 88, 88, 100, 100, 110, 110, 129, 129, 133, 133, 141, 141, 145, 145, 158, 158, 167, 167, 173, 173, 180, 180, 192, 192, 207, 207, 217, 217, 221, 221, 255, 255, 319, 319, 427, 427, 436, 436, 444, 444, 466, 466, 594, 594, 600, 600, 611, 611, 615, 615, 627, 627, 635, 635, 985, 985, 1031, 1031, 1064, 1064, 1098, 1098, 1100, 1100, 1126, 1126, 1153, 1153, 1205, 1205, 1445, 1445, 1465, 1465, 1474, 1474, 1704, 1704, 1725, 1725, 3201, 3201, 3396, 3396, 3462, 3462, 3465, 3465], "q = (1/2, 1/2, 1/2)": [27, 27, 58, 58, 79, 79, 85, 85, 97, 97, 105, 105, 115, 115, 131, 131, 137, 137, 142, 142, 148, 148, 157, 157, 159, 159, 167, 167, 188, 188, 195, 195, 200, 200, 219, 219, 236, 236, 247, 247, 320, 320, 429, 429, 438, 438, 440, 440, 464, 464, 592, 592, 599, 599, 612, 612, 614, 614, 628, 628, 634, 634, 985, 985, 1031, 1031, 1068, 1068, 1090, 1090, 1098, 1098, 1126, 1126, 1152, 1152, 1213, 1213, 1444, 1444, 1462, 1462, 1475, 1475, 1705, 1705, 1724, 1724, 3205, 3205, 3397, 3397, 3461, 3461, 3465, 3465], "q = (1/2, 1/2, 0)": [28, 28, 58, 58, 67, 67, 84, 84, 93, 93, 109, 109, 114, 114, 130, 130, 135, 135, 140, 140, 150, 150, 157, 157, 158, 158, 174, 174, 183, 183, 194, 194, 201, 201, 222, 222, 241, 241, 250, 250, 320, 320, 427, 427, 438, 438, 443, 443, 464, 464, 592, 592, 598, 598, 612, 612, 613, 613, 628, 628, 634, 634, 985, 985, 1031, 1031, 1068, 1068, 1091, 1091, 1093, 1093, 1127, 1127, 1148, 1148, 1218, 1218, 1444, 1444, 1464, 1464, 1474, 1474, 1704, 1704, 1724, 1724, 3205, 3205, 3397, 3397, 3461, 3461, 3465, 3465], "q = (0, 1/2, 1/2)": [32, 32, 42, 42, 60, 60, 82, 82, 90, 90, 109, 109, 111, 111, 122, 122, 139, 139, 146, 146, 151, 151, 161, 161, 170, 170, 173, 173, 183, 183, 189, 189, 191, 191, 213, 213, 222, 222, 254, 254, 319, 319, 429, 429, 437, 437, 441, 441, 466, 466, 593, 593, 601, 601, 611, 611, 616, 616, 628, 628, 634, 634, 985, 985, 1031, 1031, 1066, 1066, 1094, 1094, 1104, 1104, 1133, 1133, 1146, 1146, 1204, 1204, 1445, 1445, 1464, 1464, 1474, 1474, 1704, 1704, 1725, 1725, 3201, 3201, 3396, 3396, 3461, 3461, 3466, 3466]}, "dispersion_cm-1": {"(ζ, 0, 0)": {"ζ = 0": [-106, -95, 0, 0, 0, 46, 48, 78, 83, 88, 95, 98, 98, 113, 113, 117, 121, "…", 3401, 3457, 3462, 3465, 3467], "ζ = 1/4*": [-105, -97, 25, 31, 43, 58, 61, 69, 82, 88, 96, 101, 103, 111, 117, "…", 3401, 3457, 3462, 3465, 3467], "ζ = 1/2": [-105, -98, 36, 40, 49, 52, 70, 79, 80, 93, 96, 103, 105, 117, 121, "…", 3400, 3457, 3462, 3464, 3466]}, "(0, ζ, 0)": {"ζ = 0": [-105, -95, 0, 0, 0, 48, 78, 78, 83, 88, 94, 98, 99, 113, 117, 118, 121, "…", 3397, 3462, 3462, 3463, 3467], "ζ = 1/4*": [-79, -69, 30, 45, 56, 69, 76, 86, 86, 90, 99, 104, 107, 118, 119, "…", 3397, 3462, 3462, 3463, 3466], "ζ = 1/2": [14, 14, 46, 46, 77, 77, 82, 82, 88, 88, 100, 100, 110, 110, 129, 129, 133, 133, 141, 141, 145, 145, 158, 158, 167, 167, 173, 173, 180, 180, "…", 1725, 1725, 3201, 3201, 3396, 3396, 3462, 3462, 3465, 3465]}, "(0, 0, ζ)": {"ζ = 0": [-106, -95, 0, 0, 0, 46, 48, 78, 83, 88, 98, 98, 98, 113, 113, 117, 126, 133, "…", 3398, 3457, 3462, 3467, 3468], "ζ = 1/4*": [-102, -94, 16, 20, 37, 47, 53, 68, 78, 86, 98, 100, 104, 110, 113, "…", 3398, 3457, 3462, 3466, 3468], "ζ = 1/2": [-99, -93, 19, 30, 39, 48, 55, 75, 77, 82, 91, 102, 107, 109, 118, "…", 3398, 3457, 3462, 3466, 3469]}}, "density_of_states": {"bin_width_cm-1": 200, "percent_of_modes": [32, 10, 12, 9, 2, 13, 2, 6, 4, 0, 0, 0, 0, 0, 0, 0, 4, 4], "percent_imaginary": 1.8}, "mean_frequency_cm-1": null, "zero_point_energy_meV_per_atom": null, "vibrational_entropy_J_per_K_mol_atoms": null, "isochoric_heat_capacity_J_per_K_mol_atoms": null}, "structure": {"cell": {"a": 7.118, "b": 5.442, "c": 9.283, "beta": 98.46}, "sites": [["N", "2e", 0.1899, 0.25, 0.2043], ["H", "2e", 0.182, 0.25, 0.3134], ["H", "2e", 0.3306, 0.25, 0.1886], ["H", "4f", 0.1221, 0.0982, 0.1571], ["La", "2e", 0.2992, 0.25, 0.726], ["S", "2e", 0.6943, 0.25, 0.0702], ["S", "2e", 0.7768, 0.25, 0.5675], ["O", "2e", 0.566, 0.25, 0.9316], ["O", "2e", 0.5866, 0.25, 0.1972], ["O", "2e", 0.5962, 0.25, 0.6276], ["O", "2e", 0.9364, 0.25, 0.6894], ["O", "4f", 0.1852, 0.5268, 0.9178], ["O", "4f", 0.2127, 0.5267, 0.521]], "relaxed_in": "r²SCAN", "starting_structure": "a calculated one from the Materials Project"}, "ground_state": {"method": "r²SCAN", "program": "our DFT code", "energy_above_hull_meV_per_atom": 0, "magnetic_order": "none"}, "notes_on_the_results": {"notes": ["There are imaginary modes at 4 of the 8 wavevectors that were calculated. The lowest calculated mode is 106i cm⁻¹ at Γ. It has 57% of its kinetic energy on H and 42% on O. H moves furthest. So the crystal would distort at 0 K, unless zero-point motion prevents it. Heat can make such a structure stable, which harmonic phonons can't show.", "The sums over the modes don't count as values, since they need every mode to be real. With every imaginary mode, which is 1.8% of all, taken as a real one of the same size, the sums over the zone give a mean frequency of 807 cm⁻¹, a zero-point energy of 150.1 meV per atom, and at 298 K an entropy of 17.6 and a heat capacity of 14.1 J/(K·mol of atoms). The lowest gap in the spectrum runs from 288 to 319 cm⁻¹."]}, "run_times": {"this_property": ["Our DFT code, r²SCAN single point, 246 runs: from 7 s (32 atoms, 64 k-points) to 36 s (64 atoms, 32 k-points) on 16 vCPUs (AMD EPYC), summing to 91 min.", "Our DFT code, r²SCAN DFPT permittivity and Born charges with their ground state (32 atoms, 36 k-points, further k-points of its own for the field's response): 21 s on 16 vCPUs (AMD EPYC).", "phonopy, phonon spectrum and thermal properties from given force constants (32 atoms): 28 s on 4 vCPUs (Intel Xeon).", "phonopy, phonon density of states from given force constants (32 atoms): 7 s on 4 vCPUs (Intel Xeon).", "phonopy, phonon dispersion from given force constants (32 atoms): 2 s on 4 vCPUs (Intel Xeon).", "Together these used 24 vCPU-hours."]}}